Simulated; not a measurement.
{"material": "amorphous Al₄₀Ta₃₅Hf₂₅ oxide", "family": "amorphous high-κ oxides", "design": {"base": "Al", "second": "Hf", "second_percent": 25, "third": "Ta", "third_percent": 35, "fourth": null, "fourth_percent": 0, "nitrogen": 0}, "nominal_atomic_percent": {"Al": 13.45, "Hf": 8.4, "O": 66.39, "Ta": 11.76}, "method": "One cell of this glass, which learned potentials quenched from the melt and DFT then relaxed. One cell's values scatter about the glass's. Springs kept the hot anions from pairing. So fast a quench leaves more disorder than a real glass has, and the composition may really crystallise or unmix. VASP then calculated the cells in r²SCAN+rVV10 at one k-point, without spin. A cell counts as relaxed if no force is over 0.15 eV/Å. A learned potential proposes how the ions follow a strain or a field, and directions in which it slides are pinned. That can leave one cell's modulus a fifth too high. The moduli are Voigt's averages, an upper bound. Neighbours are counted within 1.32 times the cation's usual distance to its three nearest anions, and their means are over the cations. The mean bond length averages each kind of bond's median. The formation energy is from the elements' crystals and molecules, whose runs had their own cutoff and k-meshes, with no correction. The electrons' responses are plain r²SCAN's. The spectrum is of independent electrons on a finer mesh, with the empty bands raised by HSE06's shift. Tauc's line is fitted where α is 30,000 to 200,000 per cm, and no gap is given where it ends well below the cells' lowest transitions. The index is at 633 nm, from ε∞ in a finite field, with that spectrum's dispersion.", "check_against_measurements": {"summary": "Against measurements on dense films and bulk glasses of oxides and oxynitrides, this method's mean error, and its root-mean-square error in a change, were: density 1% low and 5% (45 cases); Young's modulus 18% low and 21% (29 cases); index 1% high and 3% (34 cases); dielectric constant κ 3% low and 37% (76 cases); Tauc gap 13% low and 23% (31 cases, and 1 with no value). Over amorphous materials of all sorts, they were 1% high and 2% for 50 bond lengths, and 1% high and 13% for 53 coordination numbers. No formation energy or thermal conductivity was compared.", "properties": {"density": {"bar": "met", "least_change_taken_as_resolved": "12%"}, "Young's modulus": {"bar": "missed, with an error in a change of 21% (23% among films), against a bar of 11% and 64% for predicting no change", "least_change_taken_as_resolved": "26%"}, "refractive index": {"bar": "missed, with an error in a change of 4.1% among films, against a bar of 3.5% and 19% for predicting no change", "least_change_taken_as_resolved": "7%"}, "dielectric constant κ": {"bar": "missed, with an error in a change of 37% (45% among films), against a bar of 15% and 90% for predicting no change", "least_change_taken_as_resolved": "57%"}, "Tauc gap": {"bar": "missed, with an error in a change of 23%, against a bar of 9% and 39% for predicting no change", "least_change_taken_as_resolved": "26%"}, "mean bond length": {"bar": "missed, with an error in a change of 2.7% among films, against a bar of 2% and 22% for predicting no change", "least_change_taken_as_resolved": "4%"}, "mean coordination number": {"bar": "missed, with an error in a change of 13% (15% among films), against a bar of 10% and 69% for predicting no change", "least_change_taken_as_resolved": "17%"}}}, "atoms_in_the_cell": {"Al": 13, "Hf": 9, "O": 65, "Ta": 11}, "density_g_per_cm3": 6.925, "youngs_modulus_gpa": 134.428, "mean_coordination": 5.455, "mean_bond_length_angstrom": 1.96, "formation_energy_ev_per_atom": -3.285, "static_dielectric_constant": 14.382, "refractive_index": 1.969, "tauc_gap_ev": 5.027, "bulk_modulus_gpa": 102.493, "shear_modulus_gpa": 52.453, "electronic_dielectric_constant": 3.763, "hse06_gap_between_levels_at_gamma_ev": 4.874, "failures": [], "structure_from_the_learned_potential": {"cubic_cell_side_angstrom": 10.665, "positions_angstrom": {"Al": [[8.877, 2.253, 0.357], [4.044, 7.776, 8.086], [8.096, 2.006, 3.027], [8.879, 8.016, 8.351], [8.759, 0.153, 5.838], [2.359, 1.914, 6.357], [8.867, 10.163, 10.517], [5.921, 3.71, 4.625], [2.067, 5.593, 8.479], [7.524, 2.639, 7.291], [5.227, 1.377, 6.474], [6.804, 0.174, 8.759], [4.216, 9.451, 0.177]], "Hf": [[8.758, 7.386, 0.979], [2.796, 3.386, 0.312], [4.952, 3.65, 8.62], [3.643, 8.339, 3.279], [5.918, 1.373, 0.677], [0.695, 2.487, 3.168], [10.218, 5.172, 10.06], [0.36, 1.664, 9.044], [7.644, 9.727, 3.217]], "O": [[10.422, 2.984, 4.846], [8.109, 6.454, 2.689], [2.963, 6.333, 3.514], [4.724, 2.823, 10.52], [3.223, 5.55, 0.997], [8.428, 1.072, 7.283], [0.419, 5.02, 8.139], [8.063, 9.326, 1.252], [4.185, 7.776, 5.183], [6.264, 2.013, 8.437], [7.547, 9.477, 5.459], [10.363, 10.108, 5.617], [8.874, 3.776, 7.067], [4.386, 0.392, 1.677], [3.331, 6.278, 7.393], [8.494, 0.772, 4.219], [7.453, 3.552, 3.567], [5.868, 10.573, 7.212], [2.792, 10.084, 3.572], [7.661, 0.923, 10.297], [0.68, 10.412, 8.563], [4.737, 0.313, 5.085], [0.927, 2.542, 7.203], [1.045, 4.574, 3.038], [3.921, 2.399, 7.091], [0.493, 0.435, 3.071], [4.405, 7.905, 9.775], [2.453, 9.525, 10.643], [9.673, 3.192, 9.724], [8.579, 5.06, 0.613], [6.982, 0.778, 2.35], [1.552, 8.044, 2.502], [1.696, 5.022, 5.773], [7.311, 2.951, 1.05], [10.212, 8.885, 10.654], [6.599, 4.39, 7.596], [10.563, 8.252, 7.824], [5.437, 10.487, 10.031], [1.498, 6.821, 9.659], [7.916, 7.166, 7.177], [2.997, 4.225, 9.045], [6.722, 5.365, 5.045], [1.486, 8.345, 5.181], [9.562, 2.45, 2.092], [9.093, 6.819, 9.619], [2.511, 8.657, 7.974], [6.455, 2.478, 5.822], [2.533, 2.319, 2.1], [4.43, 8.191, 1.484], [5.277, 5.362, 9.634], [6.802, 7.137, 0.424], [4.984, 2.541, 3.535], [2.344, 2.054, 4.578], [5.64, 5.238, 1.888], [4.403, 4.552, 5.223], [2.279, 0.186, 6.478], [5.797, 8.973, 3.695], [9.585, 5.615, 5.623], [9.549, 8.797, 3.295], [1.067, 4.42, 0.506], [1.96, 1.936, 10.0], [8.098, 9.495, 8.978], [10.602, 6.499, 1.178], [5.471, 8.126, 7.202], [10.007, 0.858, 10.632]], "Ta": [[1.137, 8.73, 9.634], [10.655, 4.198, 6.254], [7.826, 5.48, 6.482], [7.423, 4.823, 2.077], [5.652, 9.243, 5.721], [3.692, 1.223, 3.33], [5.089, 6.507, 0.389], [0.613, 9.353, 3.654], [1.153, 9.413, 6.737], [1.58, 5.941, 1.961], [3.288, 5.945, 5.372]]}}, "structure_relaxed_by_dft": {"cubic_cell_side_angstrom": 10.615, "positions_angstrom": {"Al": [[8.766, 2.315, 0.327], [4.063, 7.722, 8.114], [8.107, 2.043, 3.086], [8.803, 7.989, 8.346], [8.819, 0.174, 5.82], [2.353, 1.901, 6.324], [8.756, 10.125, 10.5], [5.899, 3.685, 4.555], [2.049, 5.567, 8.387], [7.553, 2.657, 7.256], [5.26, 1.389, 6.457], [6.663, 0.151, 8.81], [4.189, 9.407, 0.26]], "Hf": [[8.789, 7.359, 1.122], [2.662, 3.26, 0.188], [4.93, 3.635, 8.572], [3.656, 8.294, 3.317], [5.85, 1.413, 0.75], [0.67, 2.493, 3.095], [10.182, 5.189, 9.988], [0.115, 1.64, 8.808], [7.636, 9.716, 3.208]], "O": [[10.316, 2.97, 4.756], [8.133, 6.403, 2.814], [3.04, 6.278, 3.487], [4.627, 2.756, 10.425], [3.19, 5.521, 0.916], [8.678, 1.192, 7.247], [0.401, 5.017, 8.034], [7.887, 9.249, 1.226], [4.247, 7.709, 5.181], [6.271, 1.986, 8.344], [7.59, 9.461, 5.451], [10.37, 9.988, 5.512], [8.848, 3.83, 6.978], [4.36, 0.293, 1.702], [3.368, 6.244, 7.367], [8.527, 0.782, 4.214], [7.418, 3.596, 3.51], [5.916, 10.536, 7.182], [2.756, 10.027, 3.613], [7.532, 0.93, 10.295], [0.646, 10.325, 8.521], [4.734, 0.311, 5.086], [0.903, 2.567, 7.081], [1.061, 4.554, 3.06], [3.918, 2.366, 7.055], [0.503, 0.432, 3.019], [4.439, 7.865, 9.797], [2.429, 9.456, 0.027], [9.535, 3.226, 9.596], [8.705, 5.013, 0.726], [6.996, 0.835, 2.372], [1.606, 7.984, 2.524], [1.703, 5.054, 5.718], [7.19, 3.038, 0.962], [10.129, 8.902, 0.051], [6.586, 4.366, 7.554], [10.485, 8.194, 7.785], [5.332, 10.467, 10.012], [1.452, 6.771, 9.581], [7.861, 7.154, 7.152], [2.96, 4.187, 8.949], [6.606, 5.384, 5.005], [1.553, 8.241, 5.16], [9.492, 2.446, 2.042], [9.014, 6.834, 9.647], [2.527, 8.596, 7.977], [6.498, 2.458, 5.76], [2.507, 2.253, 2.036], [4.455, 8.114, 1.526], [5.218, 5.341, 9.588], [6.841, 6.769, 0.645], [4.982, 2.496, 3.46], [2.326, 2.059, 4.541], [5.466, 5.163, 2.015], [4.365, 4.413, 5.22], [2.235, 0.177, 6.454], [5.807, 8.953, 3.699], [9.52, 5.649, 5.504], [9.534, 8.726, 3.12], [1.027, 4.372, 0.532], [1.74, 1.93, 9.793], [8.021, 9.487, 8.936], [0.025, 6.538, 1.163], [5.468, 8.124, 7.224], [9.862, 0.893, 10.512]], "Ta": [[1.091, 8.702, 9.633], [10.604, 4.23, 6.135], [7.774, 5.489, 6.399], [7.331, 4.897, 2.021], [5.687, 9.205, 5.718], [3.648, 1.207, 3.318], [5.016, 6.4, 0.472], [0.633, 9.315, 3.644], [1.189, 9.292, 6.722], [1.62, 5.909, 1.968], [3.345, 5.889, 5.351]]}}, "run_times": ["melt and quench on the learned potential PET-MAD-S 1.6 (with VASP's single points, to correct its pressure), 6 runs (96 to 104 atoms): 4,913 to 7,340 s each on 4 vCPUs (AMD EPYC).", "r²SCAN+rVV10 relaxation in VASP, 6 runs (96 to 104 atoms): 397 to 1,496 s each on 16 vCPUs (AMD EPYC, Intel Xeon).", "r²SCAN response to a field in VASP, 4 runs (98 to 104 atoms): 1,043 to 2,300 s each on 16 vCPUs (AMD EPYC, Intel Xeon).", "r²SCAN+rVV10 force constants in VASP, 4 runs (98 to 104 atoms): 430 to 864 s each on 16 vCPUs (AMD EPYC, Intel Xeon).", "r²SCAN+rVV10 elastic constants in VASP, 6 runs (96 to 104 atoms): 739 to 1,585 s each on 16 vCPUs (AMD EPYC, Intel Xeon).", "HSE06 levels in VASP, 4 runs (98 to 104 atoms): 124 to 201 s each on 16 vCPUs (AMD EPYC, Intel Xeon).", "r²SCAN optical spectrum in VASP, 4 runs (98 to 104 atoms): 492 to 1,005 s each on 16 vCPUs (AMD EPYC, Intel Xeon)."]}